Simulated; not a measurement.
{"formula": "CaAg2Bi2", "space_group": "Cmcm", "property": "electric field gradients and quadrupole couplings", "method": {"name": "r²SCAN+rVV10", "program": "dft", "known_error": "In our tests on 74 crystals, 83 quadrupole couplings of various elements lay typically 10% from the measured ones, and within 25% four times in five, though small ones can be far off."}, "notes": ["The gradients are for atoms at rest. Vzz is the tensor's principal value of largest size. A coupling is the size of eQVzz/h, for the isotope's tabulated quadrupole moment Q (Stone, IAEA, INDC(NDS)-0833, 2021, and for Bi arXiv:2503.19488). A site's number counts its element's sites in the structure's order. The gradients are calculated with harder PAW data than usual, which can change the gradients at elements other than Bi by about a tenth.", "Spin–orbit coupling is left out, which can move the gradients at and beside Bi. In our tests it moved some heavy elements' by next to nothing, and Bi's in Bi₂Se₃ by over half."], "caution": "Some of these results are doubtful; see the notes after them.", "values": {"sites": {"Ca": {"Vzz_1e21_V_per_m2": 0.1, "asymmetry": 0.79, "isotope": "43Ca", "quadrupole_coupling_size_MHz": 0.094, "highest_NQR_line_MHz": 0.019}, "Ag1": {"Vzz_1e21_V_per_m2": 3.88, "asymmetry": 0.92}, "Ag2": {"Vzz_1e21_V_per_m2": -4.19, "asymmetry": 0.78}, "Bi1": {"Vzz_1e21_V_per_m2": 66.1, "asymmetry": 0.08, "Vzz_axis": "along b", "isotope": "209Bi", "quadrupole_coupling_size_MHz": 675, "highest_NQR_line_MHz": 112}, "Bi2": {"Vzz_1e21_V_per_m2": -65.5, "asymmetry": 0.02, "Vzz_axis": "along b", "isotope": "209Bi", "quadrupole_coupling_size_MHz": 669, "highest_NQR_line_MHz": 111}}}, "structure": {"cell": {"a": 4.584, "b": 23.693, "c": 4.59}, "sites": [["Ca", "4c", 0, 0.1404, 0.25], ["Ag", "4c", 0, 0.5348, 0.25], ["Ag", "4c", 0, 0.9644, 0.25], ["Bi", "4c", 0, 0.3881, 0.25], ["Bi", "4c", 0, 0.7489, 0.25]], "relaxed_in": "r²SCAN+rVV10", "starting_structure": "a calculated one from the Alexandria database"}, "ground_state": {"method": "r²SCAN+rVV10", "program": "dft", "energy_above_hull_meV_per_atom": 51, "magnetic_order": "none"}, "notes_on_the_results": {"notes": ["By Löwdin's projections, Bi1's p orbital along the axis of Vzz holds 1.09 electrons, and the two across it 1.36 each on average; Bi2's p orbital along the axis of Vzz holds 1.34 electrons, and the two across it 1.01 each on average. These counts move charge from anions to cations, so they compare only between sites with like neighbours, and to about 0.03 electron. In our tests such counts followed large changes of a gradient, but not always those of about 10%.", "At Ca, Ag1 and Ag2, a coarser mesh of k-points may change the gradient by up to a quarter, or by 0.04 × 10²¹ V/m² where it is small.", "Where the asymmetry is near 1, Vzz's sign and axis say little."]}, "run_times": {"this_property": ["r²SCAN+rVV10 single point with electric field gradients, 2 runs (10 atoms, 800 eV cutoff): 42 s (800 k-points) and 93 s (1,620 k-points) on 16 vCPUs (AMD EPYC).", "r²SCAN+rVV10 single point (10 atoms, 432 k-points): 18 s on 16 vCPUs (AMD EPYC).", "Together these used 41 vCPU-minutes."]}}